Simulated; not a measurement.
{"formula": "YAg2GaS4", "space_group": "P1", "property": "point defect", "of": {"defect": "Ga vacancy", "site": ["Ga", "1a", 0.4332, 0.5495, 0.5205]}, "method": {"name": "r²SCAN supercell at one k-point, searched from several starting structures in PBEsol, corrected for its size, and set against HSE06's band edges", "program": "VASP 6.6.1, with our DFT code for the band edges and the permittivity, and pydefect 0.10.1 for the correction", "known_error": "This sort of defect wasn't checked systematically, but donors' levels deeper than 0.1 eV were 0.4 eV from measured ones on average, and anion vacancies' 0.6 eV, and localised holes were up to 0.8 eV too deep; formation energies were 0.5 eV off for Schottky and Frenkel pairs, nearly all in halides, and a like calculation of neutral oxygen vacancies was 0.8 eV off."}, "notes": ["The remaining notes are on the crystal's structure and ground state.", "r²SCAN puts Cu's and Ag's filled d levels too high, so such a compound's gap is typically 0.6 to 1.1 eV too narrow, and can close."], "caution": "Some of these results are doubtful; see the notes after them.", "structure": {"cell": {"a": 7.535, "b": 7.786, "c": 7.801, "alpha": 103.25, "beta": 109.99, "gamma": 112.96}, "sites": [["Ag", "1a", 0, 0, 0], ["Ag", "1a", 0.2212, 0.9388, 0.4368], ["Ag", "1a", 0.4782, 0.1818, 0.1636], ["Ag", "1a", 0.7244, 0.4127, 0.9578], ["Y", "1a", 0.3793, 0.5927, 0.9736], ["Y", "1a", 0.8565, 0.0787, 0.4417], ["Ga", "1a", 0.4332, 0.5495, 0.5205], ["Ga", "1a", 0.9695, 0.5799, 0.5732], ["S", "1a", 0.2873, 0.372, 0.1832], ["S", "1a", 0.3479, 0.3088, 0.6533], ["S", "1a", 0.3521, 0.7784, 0.6914], ["S", "1a", 0.4241, 0.8868, 0.2559], ["S", "1a", 0.812, 0.7776, 0.6268], ["S", "1a", 0.8255, 0.7899, 0.1558], ["S", "1a", 0.8793, 0.3556, 0.2738], ["S", "1a", 0.929, 0.3911, 0.7578]], "relaxed_in": "r²SCAN", "starting_structure": "a calculated one from the Alexandria database"}, "values": {"host_band_gap_eV": 1.76, "stable_charges": [1, -1, -2, -3], "further_charges_may_be_stable": true, "transition_levels": [{"charges": "+1/-1", "above_valence_band_eV": 0.23, "below_conduction_band_eV": 1.53}, {"charges": "-1/-2", "above_valence_band_eV": 0.8, "below_conduction_band_eV": 0.95}, {"charges": "-2/-3", "above_valence_band_eV": 0.98, "below_conduction_band_eV": 0.78, "kind": "hole localised at the defect"}], "formation_energy_with_fermi_level_at_valence_band_top_eV": {"+1": 0.83, "-1": 1.29, "-2": 2.09, "-3": 3.08}, "formation_energy_with_fermi_level_in_mid_gap_eV": 0.34, "growth_for_these_energies": {"favours_the_defect": "most", "chemical_potentials_from_elements_at_0_K_eV": {"Ga": -2.29}, "in_equilibrium_with": ["the phases into which the crystal would decompose, in its place", "solid AgGaS₂ from the Materials Project", "solid AgS₂ (structure by analogy)"]}, "opposite_growth": {"chemical_potentials_from_elements_at_0_K_eV": {"Ga": -1.56}, "in_equilibrium_with": ["the phases into which the crystal would decompose, in its place", "elemental Ag", "solid AgGaS₂ from the Materials Project", "solid YAgS₂ (structure by analogy)", "solid Y₂S₃ (structure by analogy)"], "adds_to_formation_energy_eV": 0.73}, "unpaired_electrons": {"+1": 0, "-1": 0, "-2": 1, "-3": 0}}, "ground_state": {"method": "r²SCAN", "program": "our DFT code", "energy_above_hull_meV_per_atom": 92, "magnetic_order": "none"}, "notes_on_the_results": {"notes": ["Charges from +1 to −3 were calculated, in a supercell of 64 atoms whose images lie 12.2 Å apart. There, at one mean-value k-point, away from Γ, VASP relaxed 32 defect structures with PBEsol, and then, with r²SCAN, the best at each charge that the defect held. A relaxation stops, often at its first step in the second functional, once it is predicted to gain under 4 meV more in the first or 8 meV in the second, and that gain is counted. One that runs out of steps may have up to 50 meV left. The size correction (after Kumagai and Oba) uses a static permittivity of 10.6 to 13.5 by axis. Of two sites it is on the one that is lowest at a charge of −3, by 0.72 eV in PBEsol. Its other charges were started only there, and on another site its levels may differ.", "Aligned by the mean electrostatic potential, HSE06's valence-band top lies 0.44 eV below r²SCAN's, and its conduction-band bottom 0.18 eV above r²SCAN's, whose gap is 1.14 eV with the supercell's settings. Unless it is said below, a deep level stays put while those edges move, so its depth changes by that edge's shift.", "The level (+1/−1) is where those two charges cross, but the charge 0 may be stable between them, since its hole might trap itself in so polar a crystal, and no distortion that would trap it was calculated. The charge of +1 may not be stable at all, since the state at a charge of 0 may lie lower. At the level (−2/−3) the hole is localised on and around one Ag (one with 3 S neighbours). Its energy is taken from the orbital that it empties, in the distorted cell with that orbital filled, since r²SCAN would spread it out, and moves with the valence-band top from r²SCAN to HSE06. In our tests holes that spread this far over their neighbours came out 0.2 to 0.3 eV too deep in a cell of the usual size.", "At a charge of −3, its 4 nearest S (at first 2.28 to 2.40 Å away) move by 0.1 to 0.7 Å outwards. At a charge of −1, one S atom nearby moves 2.8 Å, into the empty site, and then has 1 S at 2.10 Å and 1 Ag at 2.45 Å. At a charge of +1, one S atom nearby moves 2.5 Å, into the empty site, and then has 2 S at 2.07 to 2.10 Å. At a charge of −2 the defect has the localised hole. 27% of its orbital is on one Ag, with 39% in all on three S and 8% on another Ag nearby. The first Ag's 3 bonds to S, of 2.36 to 2.61 Å, change by between −0.20 and +0.05 Å. The Ag moves 0.51 Å relative to those neighbours.", "These energies put the crystal 92 meV per atom above its competing phases of other formulas, so it is taken as level with them, which narrows the chemical potentials' range or fixes them.", "The following capture's numbers are only for information, and aren't settled, since the carrier is loosely trapped, and in GaN such a one's emission came out 0.8 eV too low. At a charge of −2 the defect can capture an electron from the conduction-band bottom, which frees 0.78 eV. The atoms then move, by 9.5 amu^½ Å in mass-weighted distance, and give 0.33 eV to phonons, so the emission peaks at 0.44 eV. Of that relaxation, 0.11 eV is the correction for the cell's size, mostly for the ions' polarisation beyond it. The motion and its forces are only those within the cell. By the forces that set off that motion, the phonons' mean energy is 23 meV, and so the Huang–Rhys factor is 15. That makes the band 0.20 eV wide at half its height in the cold, and 0.32 eV at 300 K. The two states' parabolas cross 0.15 eV up, which is the classical barrier to capture without light. Any error in HSE06's gap passes into these energies.", "At a charge of −1 and −3 at least one starting structure didn't settle, or rearranged the whole cell, and is left out. At a charge of −1 or above, the vacancy's holes can bond the anions around it in many ways. So further starting structures brought those anions together, or moved one towards the empty site. The most promising new structures, if any, were also relaxed in r²SCAN, and count where it finds them clearly lower. A still lower one isn't ruled out.", "These further numbers aren't settled. By r²SCAN's own states, at +1, 0, −1 and −3, without the trapped one, (0/−1) lies 0.58 eV inside the valence band.", "With the Fermi level less than 0.73 eV below the conduction-band bottom its energy is below zero, so it would form until it had pushed the Fermi level back. No growth is in equilibrium with so unstable a crystal. Its own atoms' chemical potentials are on average 0.09 eV higher than those that are used, and one element's may be many times that, which would shift the formation energies, but not the levels.", "The size correction reaches 1.5 eV, so the energy at a charge of −3 is less sure. The level (+1/−1) lies inside r²SCAN's own valence band, and would leave the gap if it moved with that edge to HSE06's. The charge −2 is stable by only 0.09 eV, which is within this method's error, so it may not be stable at all. Only the nearest neighbours are listed, so longer bonds may be left out."]}, "run_times": {"this_property": ["Our DFT code, r²SCAN single point (16 atoms, 3×3×3 k-mesh): 25 s on 4 vCPUs (Intel Xeon).", "Our DFT code, HSE06 single point (16 atoms, 48 k-points): 3.5 min on 32 vCPUs (Intel Xeon).", "Our DFT code, r²SCAN single point with band energies (16 atoms, 4×4×4 k-mesh, bands at 4 k-points): 21 s on 16 vCPUs (Intel Xeon).", "Our DFT code, r²SCAN DFPT Γ-point phonons, permittivity and Born charges with their ground state (16 atoms, 4×4×4 k-mesh, further k-points of its own for the field's response): 5.7 min on 16 vCPUs (Intel Xeon).", "pydefect, finite-size charge corrections, 38 runs: 1 to 3 s each on 4 vCPUs (AMD EPYC), summing to 80 s.", "Its runs, timed or not, include those on the perfect crystal, and any on an element, but not those behind its hull of competing phases."]}}